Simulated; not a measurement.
{"formula": "CeRu2Si2", "space_group": "I4/mmm", "property": "relaxed structure and ground state", "method": {"name": "B3LYP", "program": "dft", "in_general": "The crystal is relaxed with density functional theory in a plane-wave PAW code, using B3LYP, a hybrid functional that was fitted to molecules, with a fifth of exact exchange, with spin. DFT starts from a learned potential's guess (PET-MAD or PET-OMat) where that lies near the starting structure, and from the starting structure too where the guess goes far. A few collinear magnetic orders are tried wherever a moment survives, and the relaxation keeps the starting symmetry unless such an order lowers it. All this is at 0 K, for perfectly ordered crystals, without zero-point energy, spin–orbit coupling, a Hubbard U or long-range dispersion forces. Here r²SCAN relaxes each crystal first and searches its magnetic orders. B3LYP then relaxes it again on a coarser k-mesh, and its energy is corrected to the usual mesh by the change that r²SCAN shows between the two. In HSE06, where we tested it, that leaves an error of about 2 meV per atom in an insulator, and up to 20 in a metal. Where both functionals give a crystal no moments and a gap of over 0.15 eV, and r²SCAN shows that the coarser mesh displaces its structure, that is corrected in the same way.", "caveats": ["Elemental Ce has several states of the f electrons in B3LYP, and we haven't checked that the lowest is found. So a formation energy is less sure than usual."]}, "notes": ["Ce's 4f electrons are in the valence. Functionals often place such levels poorly, and we haven't tested B3LYP on them.", "B3LYP began from r²SCAN's result, and ran on a coarser k-mesh. Its energy is corrected to the usual mesh by the change that r²SCAN shows between the two, which in a metal leaves it uncertain by 5 to 20 meV per atom.", "Elemental Ce has several states of the f electrons in B3LYP, and we haven't checked that the lowest is found. So a formation energy is less sure than usual."], "values": {"volume_Å3_per_atom": 18.15, "density_g_per_cm3": 7.29, "formation_energy_eV_per_atom": -0.988, "band_gap_eV": 0.0, "magnetic_order": "ferromagnetic", "net_spin_moment_μB_per_formula_unit": 1.02, "largest_atomic_spin_moment_μB": 0.99}, "structure": {"cell": {"a": 4.261, "c": 9.997}, "sites": [["Ce", "2a", 0, 0, 0], ["Ru", "4d", 0, 0.5, 0.25], ["Si", "4e", 0, 0, 0.3558]], "relaxed_in": "B3LYP", "starting_structure": "a measured one from the Crystallography Open Database", "before_relaxation": {"space_group": "I4/mmm", "cell": {"a": 4.185, "c": 9.794}, "sites": [["Ce", "2a", 0, 0, 0], ["Ru", "4d", 0, 0.5, 0.25], ["Si", "4e", 0, 0, 0.3684]]}}, "measured": ["Measured at an unlisted temperature: a = 4.185 Å and c = 9.794 Å (Lejay et al., Journal of Crystal Growth 130, 238, 1993; COD 1527725). The relaxed volume is 5.8% larger. In the measured cell, the relaxed fractional coordinates put every atom within 0.13 Å of its measured place. One Si atom's nearest Si in the measured crystal lies at 2.58 Å, and in the relaxed one those two lie 2.88 Å apart. Either the calculation or the measurement may be at fault, since published coordinates are often much less sure than the cell."], "notes_on_the_results": {"notes": ["Relaxed CeRu₂Si₂: space group I4/mmm, 5 atoms in the primitive cell, 18.15 Å³ per atom, 7.29 g/cm³", "Neighbours: Ce has 8 Ru at 3.28 Å and 10 Si (8 at 3.34 and 2 at 3.56 Å). Ru has 4 Si at 2.38 Å, 4 Ru at 3.01 Å and 4 Ce at 3.28 Å. Si has 4 Ru at 2.38 Å, 1 Si at 2.88 Å and 5 Ce (4 at 3.34 and 1 at 3.56 Å).", "Formation energy: −0.988 eV per atom, from double hcp Ce (space group P6_3/mmc, ferromagnetic in the lowest state that our search found in B3LYP; B3LYP puts this form 18 meV per atom lower than fcc Ce), hcp Ru (space group P6_3/mmc) and Si (space group Fd-3m).", "Magnetism: undecided, since B3LYP can't rank its best parallel and opposed orders. The results here are for the one that is ferromagnetic, with a net moment of 1.02 μB per formula unit (μ₀M = 0.131 T). The moments within atomic spheres, whose radii are about 0.4 of each atom's shortest bond and so grow with it, are Ce 0.99 μB. r²SCAN searched the magnetic orders from six collinear starts, and its best with opposed spins was then relaxed in B3LYP, as were parallel spins. In B3LYP it lies 0.5 meV per Ce below them, give or take 100 on these k-meshes, which is too little to rank them. In r²SCAN itself, the best order with opposed spins lies 17.2 meV per Ce above parallel spins.", "The d or f electrons can settle in several states. Started with a U on them, they end 118 meV per atom lower than from the usual start, before B3LYP moves any atom, and that state is given. The U itself isn't in the result.", "r²SCAN had relaxed the crystal to 17.15 Å³ per atom.", "Band gap (B3LYP): none, so it is a metal."]}, "run_times": {"this_calculation": ["r²SCAN single point, 14 runs: from 6 s (5 atoms, 400 k-points, light settings) to 4.9 min (10 atoms, 108 k-points, spin-polarised) on 4 vCPUs (AMD EPYC), summing to 14 min.", "r²SCAN single point, 5 runs (spin-polarised): from 24 s (10 atoms, 256 k-points, light settings) to 8.6 min (20 atoms, 432 k-points) on 16 vCPUs (AMD EPYC), summing to 17 min.", "r²SCAN relaxation (5 atoms, 512 k-points, spin-polarised, 7 steps): 1.7 min on 4 vCPUs (AMD EPYC).", "B3LYP single point, 4 runs (spin-polarised): from 3.6 min (5 atoms, 6×6×6 k-mesh) to 11 min (10 atoms, 108 k-points) on 16 vCPUs (AMD EPYC), summing to 29 min.", "PBEsol+U single point, 4 runs (spin-polarised): from 4 s (5 atoms, 32 k-points) to 7 s (10 atoms, 3×3×3 k-mesh) on 4 vCPUs (AMD EPYC), summing to 21 s.", "PBEsol+U search for the lowest filling of the orbitals, 2 runs (spin-polarised, light settings): 4 s (5 atoms, 32 k-points) and 14 s (10 atoms, 3×3×3 k-mesh) on 4 vCPUs (AMD EPYC).", "B3LYP relaxation, 2 runs (spin-polarised, 6 steps): 5.6 min (5 atoms, 6×6×6 k-mesh) and 27 min (10 atoms, 108 k-points) on 16 vCPUs (AMD EPYC).", "Together these used 22 vCPU-hours."]}}